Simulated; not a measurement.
{"formula": "Cu2MnSiSe4", "space_group": "Pmn2_1", "property": "vacancy", "of": {"defect": "Se vacancy", "site": ["Se", "2a", 0, 0.6488, 0.6181], "charge": 0}, "method": {"name": "r²SCAN supercell, relaxed in a fixed cell", "program": "dft", "known_error": "In 25 pure metals the vacancy's energy was 0.3 eV from the measured one on average and up to 1.1 eV off, and five vacancies other than O's in compounds with a gap were 0.2 to 1.1 eV too low; no alloy or metallic compound was checked, and of magnetic compounds only two oxides, whose O vacancies were 0.3 and 0.9 eV too high."}, "notes": ["It is in an antiferromagnetic supercell of 64 atoms that repeats every 12.3 Å.", "In the compound the chemical potential of Se is at most its element's, and wherever it is lower, the vacancy costs less by as much.", "Only the neutral defect was calculated, though in a crystal with a gap a charged one may cost less.", "An element's sites are numbered in the order in which the structure lists them.", "The remaining notes are on the crystal's structure and ground state.", "r²SCAN can choose the wrong magnetic order, or give one to a crystal that really has none."], "caution": "The crystal's structure or ground state is in some doubt; see the notes after the results.", "values": {"formation_energy_with_its_atom_put_in_its_element_eV": 2.89, "the_same_with_no_atom_moved_eV": 3.8, "element_as": "trigonal Se (space group P3_121)", "change_of_net_moment_muB": 0.0}, "structure": {"cell": {"a": 7.906, "b": 6.755, "c": 6.498}, "sites": [["Cu", "4b", 0.2521, 0.1765, 0], ["Mn", "2a", 0, 0.6544, 0.0099], ["Si", "2a", 0, 0.3257, 0.5094], ["Se", "2a", 0, 0.3085, 0.1552], ["Se", "2a", 0, 0.6488, 0.6181], ["Se", "4b", 0.2343, 0.161, 0.6314]], "relaxed_in": "r²SCAN", "starting_structure": "a calculated one from the Materials Project"}, "ground_state": {"method": "r²SCAN", "program": "dft", "energy_above_hull_meV_per_atom": 3, "magnetic_order": "antiferromagnetic"}, "notes_on_the_results": {"notes": ["Of the sites that DFT relaxed, the cheapest is Se2.", "Relaxing moves the nearest atoms: 1 Si by 0.38 Å inwards; 2 Cu by 0.60 Å outwards; 1 Mn by 0.53 Å inwards. The distances that shorten by 0.4 Å or more, to under 3.6 Å, are 1 Mn–Si from 3.94 to 2.84 Å, 2 Cu–Mn from 4.05 to 3.54 Å and 2 Cu–Cu from 3.99 to 3.52 Å.", "The crystal's gap in r²SCAN is 1.29 eV, and the vacancy leaves no level deep in it, and no free electrons or holes. Its filled levels lie in the valence band or near it, so any electrons that it frees lie that low, which doesn't rule out a deep donor.", "A learned potential (PET-OMat) gave DFT its first guesses. It also pushed the atoms around this vacancy to look for other minima, and the lowest that it reached in that way led DFT to a higher form. From the undistorted crystal, DFT reached the same energy. Also relaxed: Se1, at the same energy (its largest move is Mn's 0.70 Å and its shortest new contact is Mn–Si at 2.80 Å); Se2 from a pushed guess, 0.03 eV higher (its largest move is Cu's 1.16 Å and its shortest new contact is Cu–Cu at 2.47 Å); Se3 from a pushed guess, 0.17 eV higher (its largest move is Cu's 1.71 Å and its shortest new contact is Cu–Si at 2.39 Å); Se3 from its first guess, 0.19 eV higher; another Se3, 0.19 eV higher.", "The remaining notes are on the crystal's structure and ground state.", "Without a U, the gap in r²SCAN of a compound with moments on an open d shell can be several times too narrow."]}, "run_times": {"this_property": ["The learned potential PET-OMat, relaxations of a supercell with a vacancy (63 atoms, 4 defect positions): 66 s on 16 vCPUs (AMD EPYC).", "r²SCAN relaxation in a fixed cell, 13 runs (4 k-points, spin-polarised): from 65 s (63 atoms, 5 steps) to 2.9 min (63 atoms, 13 steps) on 16 vCPUs (AMD EPYC), summing to 21 min.", "r²SCAN single point, 8 runs (spin-polarised): from 40 s (32 atoms, 32 k-points) to 2.6 min (63 atoms, 16 k-points) on 16 vCPUs (AMD EPYC), summing to 11 min.", "r²SCAN single point (32 atoms, 8 k-points, spin-polarised): 42 s on 4 vCPUs (AMD EPYC).", "Together these used 9.0 vCPU-hours.", "Its runs, timed or not, include those on the perfect crystal, but not any shared ones behind its element's energy."]}}